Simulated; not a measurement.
{"material": "β-Al₀.₅In₀.₅GaO₃/β-Al₁.₂₅In₀.₅Ga₀.₂₅O₃ on β-Al₀.₅In₀.₅GaO₃(001)", "family": "junctions of β-Ga₂O₃'s alloys", "design": {"substrate": "beta-Al0.5In0.5GaO3", "face": "001", "first": "beta-Al0.5In0.5GaO3", "second": "beta-Al1.25In0.5Ga0.25O3"}, "junction": "β-Al₀.₅In₀.₅GaO₃/β-Al₁.₂₅In₀.₅Ga₀.₂₅O₃ on β-Al₀.₅In₀.₅GaO₃(001)", "structure": "β-gallia", "substrate": "β-Al₀.₅In₀.₅GaO₃", "face": "(001)", "method": {"program": "dft", "version": "0.2.0 for most permittivities and relaxations of superlattices", "settings": "PAW at 520 eV. Each layer is relaxed in r²SCAN as a strained bulk crystal. Its band edges are those of a dielectric-dependent hybrid, which is PBE0 with its share of exact exchange set once to the inverse of the layer's electronic permittivity in r²SCAN. r²SCAN adds the shifts from a finer k-mesh and from spin–orbit coupling. The potentials at the atoms of an r²SCAN superlattice line up the two layers, whose middles are held while the interfaces relax, and the barriers are the mean of its two interfaces'."}, "check_against_measurements": {"summary": "The barrier for electrons was compared with 10 measured junctions of β-(Al,Ga)₂O₃ on β-Ga₂O₃ (Bhuiyan et al., 2020, 2021 and 2023; Wakabayashi et al., 2018), each a valence offset from photoemission plus measured gaps, with up to 52% Al, which was rounded to eighths. Its mean error was 0.07 eV in a value and 0.12 eV in a change between two junctions, but nine of the ten come from one laboratory and are uncertain by 0.15 to 0.2 eV, and four are on (100), which isn't offered here since its calculated value depends by up to 0.2 eV on where the alloy's cell is cut. The barrier for holes, on which the type of alignment rests, failed its check, and the face's effect, alloys with In or more Al, other substrates and the gaps are unchecked.", "properties": {"barrier for electrons": {"bar": "met", "least_change_taken_as_resolved": "0.2 eV"}}, "failed": {"barrier for holes": "an error in a change of 0.133 eV, against a bar of 0.06 and 0.125 for predicting no change"}}, "warnings": "An alloy is one small ordered cell, the interfaces are undoped, and the atoms don't vibrate. Whether a layer could be grown, or would relax its strain, separate or take another structure, is untested.", "definitions": "The barrier for electrons is the second layer's conduction edge less the first's, and that for holes is the first's valence edge less the second's. Of the four methods, the last is the result, and the only one that the check against measurements speaks of. The substrate only sets the lattice in the plane. Strain is positive under tension, against a lattice that in an alloy is interpolated linearly between calculated ones.", "barriers_from_the_first_layer_into_the_second_eV": {"r²SCAN": {"electrons": 0.386, "holes": 0.18}, "HSE06": {"electrons": 0.343, "holes": 0.21}, "dielectric-dependent hybrid": {"electrons": 0.43, "holes": 0.385}, "that hybrid with spin–orbit coupling": {"electrons": 0.43, "holes": 0.385}}, "calculated_alignment": "straddling (type I)", "layers": [{"material": "β-Al₀.₅In₀.₅GaO₃", "is_an_ordered_model_of_an_alloy": true, "strains_along_the_cell_vectors_in_the_plane_percent": [0.0, 0.0], "principal_strains_in_the_plane_percent": [0.0, 0.0], "strain_along_the_growth_percent": 0.39, "mean_bonds_A": {"In–O": 2.145, "Al–O": 1.975, "Ga–O in tetrahedra": 1.851}, "electronic_permittivity_r2scan": 3.63, "share_of_exact_exchange": 0.275, "orbitals_of_the_edges_r2scan": {"valence": {"O 2p": 0.985, "Ga 3d": 0.009}, "conduction": {"O 2s": 0.278, "O 2p": 0.084, "In 5s": 0.233, "In 5p": 0.011, "Al 3s": 0.076, "Ga 4s": 0.31, "Ga 4p": 0.006}}, "gap_eV": {"r²SCAN": 2.627, "HSE06": 3.698, "dielectric-dependent hybrid": 4.662, "that hybrid with spin–orbit coupling": 4.664}, "structure_before_relaxing_A": {"symbols": ["O", "O", "O", "O", "O", "O", "O", "O", "O", "O", "O", "O", "In", "Al", "In", "Al", "Ga", "Ga", "Ga", "Ga"], "cell": [[12.506, 0.0, 0.0], [0.0, 3.1, 0.0], [-1.309509, 0.0, 5.718992]], "positions": [[1.919444, 0.0, 0.629089], [8.172444, 1.55, 0.629089], [5.866432, 0.0, 1.469781], [12.119432, 1.55, 1.469781], [9.770207, 0.0, 2.4992], [3.517207, 1.55, 2.4992], [1.426284, 0.0, 3.219793], [7.679284, 1.55, 3.219793], [5.330059, 0.0, 4.249211], [-0.922941, 1.55, 4.249211], [9.277047, 0.0, 5.089903], [3.024047, 1.55, 5.089903], [7.842774, 0.0, 1.795764], [1.589774, 1.55, 1.795764], [3.353717, 0.0, 3.923229], [9.606717, 1.55, 3.923229], [11.112011, 0.0, 1.172393], [4.859011, 1.55, 1.172393], [0.08448, 0.0, 4.546599], [6.33748, 1.55, 4.546599]]}, "structure_after_relaxing_A": {"symbols": ["O", "O", "O", "O", "O", "O", "O", "O", "O", "O", "O", "O", "In", "Al", "In", "Al", "Ga", "Ga", "Ga", "Ga"], "cell": [[12.506, 0.0, 0.0], [0.0, 3.1, 0.0], [-1.31635, 0.0, 5.741047]], "positions": [[1.743002, -0.0, 0.614191], [8.268467, 1.55, 0.57353], [5.735673, -0.0, 1.474357], [12.134941, 1.55, 1.457452], [9.924796, 0.0, 2.63028], [3.334997, 1.55, 2.313171], [1.264854, -0.0, 3.110767], [7.854653, 1.55, 3.427876], [5.453976, 0.0, 4.26669], [-0.945291, 1.55, 4.283596], [9.446648, 0.0, 5.126857], [2.921182, 1.55, 5.167517], [7.864713, -0.0, 1.898468], [1.452796, 1.55, 1.71439], [3.324937, 0.0, 3.842579], [9.736854, 1.55, 4.026658], [11.163869, 0.0, 1.202485], [4.776289, 1.55, 1.145499], [0.02578, -0.0, 4.538562], [6.413361, 1.55, 4.595549]]}}, {"material": "β-Al₁.₂₅In₀.₅Ga₀.₂₅O₃", "is_an_ordered_model_of_an_alloy": true, "strains_along_the_cell_vectors_in_the_plane_percent": [1.35, 1.57], "principal_strains_in_the_plane_percent": [1.35, 1.57], "strain_along_the_growth_percent": -0.22, "mean_bonds_A": {"In–O": 2.154, "Al–O": 1.99, "Al–O in tetrahedra": 1.793, "Ga–O in tetrahedra": 1.835}, "electronic_permittivity_r2scan": 3.34, "share_of_exact_exchange": 0.3, "orbitals_of_the_edges_r2scan": {"valence": {"O 2p": 0.968, "Al 3p": 0.021}, "conduction": {"O 2s": 0.269, "O 2p": 0.111, "In 5s": 0.272, "In 5p": 0.019, "Al 3s": 0.176, "Al 3p": 0.01, "Ga 4s": 0.143}}, "gap_eV": {"r²SCAN": 3.192, "HSE06": 4.251, "dielectric-dependent hybrid": 5.477, "that hybrid with spin–orbit coupling": 5.479}, "structure_before_relaxing_A": {"symbols": ["O", "O", "O", "O", "O", "O", "O", "O", "O", "O", "O", "O", "In", "Al", "In", "Al", "Al", "Al", "Al", "Ga"], "cell": [[12.506, 0.0, 0.0], [0.0, 3.1, 0.0], [-1.291233, 0.0, 5.598741]], "positions": [[1.921454, 0.0, 0.615861], [8.174454, 1.55, 0.615861], [5.871129, 0.0, 1.438876], [12.124129, 1.55, 1.438876], [9.778193, 0.0, 2.44665], [3.525193, 1.55, 2.44665], [1.436574, 0.0, 3.152091], [7.689574, 1.55, 3.152091], [5.343638, 0.0, 4.159864], [-0.909362, 1.55, 4.159864], [9.293312, 0.0, 4.982879], [3.040312, 1.55, 4.982879], [7.848513, 0.0, 1.758005], [1.595513, 1.55, 1.758005], [3.366254, 0.0, 3.840736], [9.619254, 1.55, 3.840736], [11.115757, 0.0, 1.147742], [4.862757, 1.55, 1.147742], [0.09901, 0.0, 4.450999], [6.35201, 1.55, 4.450999]]}, "structure_after_relaxing_A": {"symbols": ["O", "O", "O", "O", "O", "O", "O", "O", "O", "O", "O", "O", "In", "Al", "In", "Al", "Al", "Al", "Al", "Ga"], "cell": [[12.506, 0.0, 0.0], [0.0, 3.1, 0.0], [-1.264313, 0.0, 5.635198]], "positions": [[1.684411, 0.0, 0.541602], [8.243669, 1.55, 0.576562], [5.670956, 0.0, 1.43445], [12.093631, 1.55, 1.423317], [9.999569, 0.0, 2.547319], [3.361399, 1.55, 2.217151], [1.250879, 0.0, 3.087159], [7.914728, 1.55, 3.397705], [5.486316, 0.0, 4.161962], [-0.837433, 1.55, 4.20663], [9.570088, 0.0, 5.085317], [3.048754, 1.55, 5.116639], [7.871006, 0.0, 1.888558], [1.43894, 1.55, 1.653359], [3.330446, 0.0, 3.767457], [9.823595, 1.55, 3.966017], [11.221362, 0.0, 1.197675], [4.799038, 1.55, 1.142932], [0.022784, 0.0, 4.43291], [6.422735, 1.55, 4.507263]]}}], "superlattice": {"thicknesses_A": {"β-Al₀.₅In₀.₅GaO₃": 14.4, "β-Al₁.₂₅In₀.₅Ga₀.₂₅O₃": 14.1}, "atoms_held": [1, 4, 7, 10, 13, 16, 19, 21, 23, 25, 26, 28, 31, 34, 37, 39, 41, 44, 46, 48, 51, 53, 54, 56, 58, 60, 63, 66, 69, 72, 75, 78, 80, 82, 85, 88, 91, 93, 95, 98], "structure_before_relaxing_A": {"symbols": ["O", "O", "O", "O", "O", "O", "O", "O", "O", "O", "O", "O", "O", "O", "O", "O", "O", "O", "O", "O", "O", "O", "O", "O", "O", "O", "O", "O", "O", "O", "In", "In", "In", "Al", "Al", "Al", "In", "In", "Al", "Al", "Ga", "Ga", "Ga", "Ga", "Ga", "Ga", "Ga", "Ga", "Ga", "Ga", "O", "O", "O", "O", "O", "O", "O", "O", "O", "O", "O", "O", "O", "O", "O", "O", "O", "O", "O", "O", "O", "O", "O", "O", "O", "O", "O", "O", "O", "O", "In", "In", "Al", "Al", "In", "In", "In", "Al", "Al", "Al", "Al", "Al", "Al", "Al", "Al", "Al", "Al", "Ga", "Ga", "Ga"], "cell": [[12.506, 0.0, 0.0], [0.0, 3.1, 0.0], [6.054343, 0.0, 28.440612]], "positions": [[1.743002, 0.0, 0.614191], [12.932652, 0.0, 6.355238], [11.616302, 0.0, 12.096285], [8.268467, 1.55, 0.57353], [6.952117, 1.55, 6.314577], [5.635767, 1.55, 12.055624], [5.735673, 0.0, 1.474357], [4.419323, 0.0, 7.215404], [3.102973, 0.0, 12.956451], [12.134941, 1.55, 1.457452], [10.818591, 1.55, 7.198499], [9.502241, 1.55, 12.939546], [9.924796, 0.0, 2.63028], [8.608446, 0.0, 8.371327], [7.292096, 0.0, 14.112374], [3.334997, 1.55, 2.313171], [2.018647, 1.55, 8.054218], [13.208297, 1.55, 13.795265], [1.264854, 0.0, 3.110767], [12.454504, 0.0, 8.851814], [7.854653, 1.55, 3.427876], [6.538303, 1.55, 9.168923], [5.453976, 0.0, 4.26669], [4.137626, 0.0, 10.007737], [11.560709, 1.55, 4.283596], [10.244359, 1.55, 10.024643], [9.446648, 0.0, 5.126857], [8.130298, 0.0, 10.867904], [2.921182, 1.55, 5.167517], [14.110832, 1.55, 10.908564], [7.864713, 0.0, 1.898468], [6.548363, 0.0, 7.639515], [5.232013, 0.0, 13.380562], [1.452796, 1.55, 1.71439], [12.642446, 1.55, 7.455437], [11.326096, 1.55, 13.196484], [3.324937, 0.0, 3.842579], [14.514587, 0.0, 9.583626], [9.736854, 1.55, 4.026658], [8.420504, 1.55, 9.767705], [11.163869, 0.0, 1.202485], [9.847519, 0.0, 6.943532], [8.531169, 0.0, 12.684579], [4.776289, 1.55, 1.145499], [3.459939, 1.55, 6.886546], [14.649589, 1.55, 12.627593], [12.53178, 0.0, 4.538562], [11.21543, 0.0, 10.279609], [6.413361, 1.55, 4.595549], [5.097011, 1.55, 10.336596], [10.267379, 0.0, 17.711818], [9.003066, 0.0, 23.347016], [4.320637, 1.55, 17.746778], [15.562324, 1.55, 23.381976], [14.253924, 0.0, 18.604666], [12.989611, 0.0, 24.239864], [8.170599, 1.55, 18.593533], [6.906286, 1.55, 24.228731], [6.076537, 0.0, 19.717535], [17.318224, 0.0, 25.352733], [11.944367, 1.55, 19.387367], [10.680054, 1.55, 25.022565], [11.09816, 0.0, 14.622177], [9.833847, 0.0, 20.257375], [8.569534, 0.0, 25.892573], [5.256009, 1.55, 14.932723], [16.497696, 1.55, 20.567921], [15.233383, 1.55, 26.203119], [15.333597, 0.0, 15.69698], [14.069284, 0.0, 21.332178], [12.804971, 0.0, 26.967376], [9.009848, 1.55, 15.741648], [7.745535, 1.55, 21.376846], [6.481222, 1.55, 27.012044], [6.911369, 0.0, 16.620335], [5.647056, 0.0, 22.255533], [16.888743, 0.0, 27.890731], [12.896035, 1.55, 16.651657], [11.631722, 1.55, 22.286855], [10.367409, 1.55, 27.922053], [16.453974, 0.0, 19.058774], [15.189661, 0.0, 24.693972], [10.021908, 1.55, 18.823575], [8.757595, 1.55, 24.458773], [13.177727, 0.0, 15.302475], [11.913414, 0.0, 20.937673], [10.649101, 0.0, 26.572871], [7.164876, 1.55, 15.501035], [5.900563, 1.55, 21.136233], [17.14225, 1.55, 26.771431], [7.29833, 0.0, 18.367891], [6.034017, 0.0, 24.003089], [13.382006, 1.55, 18.313148], [12.117693, 1.55, 23.948346], [9.870065, 0.0, 15.967928], [8.605752, 0.0, 21.603126], [7.341439, 0.0, 27.238324], [3.764016, 1.55, 16.042281], [15.005703, 1.55, 21.677479], [13.74139, 1.55, 27.312677]]}, "structure_after_relaxing_A": {"symbols": ["O", "O", "O", "O", "O", "O", "O", "O", "O", "O", "O", "O", "O", "O", "O", "O", "O", "O", "O", "O", "O", "O", "O", "O", "O", "O", "O", "O", "O", "O", "In", "In", "In", "Al", "Al", "Al", "In", "In", "Al", "Al", "Ga", "Ga", "Ga", "Ga", "Ga", "Ga", "Ga", "Ga", "Ga", "Ga", "O", "O", "O", "O", "O", "O", "O", "O", "O", "O", "O", "O", "O", "O", "O", "O", "O", "O", "O", "O", "O", "O", "O", "O", "O", "O", "O", "O", "O", "O", "In", "In", "Al", "Al", "In", "In", "In", "Al", "Al", "Al", "Al", "Al", "Al", "Al", "Al", "Al", "Al", "Ga", "Ga", "Ga"], "cell": [[12.506, 0.0, 0.0], [0.0, 3.1, 0.0], [6.054343, 0.0, 28.440612]], "positions": [[1.713021, -0.0, 0.565731], [12.932652, 0.0, 6.355238], [11.611705, -0.0, 12.104529], [8.28504, 1.55, 0.604419], [6.952117, 1.55, 6.314577], [5.651522, 1.55, 12.053674], [5.743091, 0.0, 1.486881], [4.419323, 0.0, 7.215404], [3.113581, 0.0, 12.929893], [12.134819, 1.55, 1.478702], [10.818591, 1.55, 7.198499], [9.507369, 1.55, 12.925286], [9.927957, 0.0, 2.643845], [8.608446, 0.0, 8.371327], [7.31818, 0.0, 14.112766], [3.328525, 1.55, 2.299838], [2.018647, 1.55, 8.054218], [13.196851, 1.55, 13.795823], [1.265217, 0.0, 3.104055], [12.454504, 0.0, 8.851814], [7.85911, 1.55, 3.440485], [6.538303, 1.55, 9.168923], [5.451269, -0.0, 4.264177], [4.137626, 0.0, 10.007737], [11.56174, 1.55, 4.29007], [10.244359, 1.55, 10.024643], [9.446648, 0.0, 5.126857], [8.128981, -0.0, 10.862566], [2.921182, 1.55, 5.167517], [14.102287, 1.55, 10.908221], [7.868222, 0.0, 1.922029], [6.548363, 0.0, 7.639515], [5.248977, 0.0, 13.379426], [1.454782, 1.55, 1.689956], [12.642446, 1.55, 7.455437], [11.325333, 1.55, 13.201333], [3.316058, -0.0, 3.839522], [14.514587, 0.0, 9.583626], [9.741099, 1.55, 4.035878], [8.420504, 1.55, 9.767705], [11.169963, 0.0, 1.225783], [9.847519, 0.0, 6.943532], [8.538479, 0.0, 12.672423], [4.785743, 1.55, 1.154469], [3.459939, 1.55, 6.886546], [14.645862, 1.55, 12.628882], [12.53178, 0.0, 4.538562], [11.217137, 0.0, 10.28356], [6.413361, 1.55, 4.595549], [5.097014, 1.55, 10.338227], [10.259915, -0.0, 17.709032], [9.003066, 0.0, 23.347016], [4.300519, 1.55, 17.737226], [15.562324, 1.55, 23.381976], [14.253924, 0.0, 18.604666], [12.982671, -0.0, 24.252945], [8.170599, 1.55, 18.593533], [6.901604, 1.55, 24.230669], [6.076537, 0.0, 19.717535], [17.317554, -0.0, 25.347436], [11.944367, 1.55, 19.387367], [10.68014, 1.55, 25.014857], [11.104933, 0.0, 14.632588], [9.833847, 0.0, 20.257375], [8.565955, -0.0, 25.888267], [5.256056, 1.55, 14.908808], [16.497696, 1.55, 20.567921], [15.221915, 1.55, 26.194406], [15.332327, -0.0, 15.675877], [14.069284, 0.0, 21.332178], [12.805839, 0.0, 27.010845], [8.998664, 1.55, 15.733743], [7.745535, 1.55, 21.376846], [6.486997, 1.55, 27.031952], [6.897055, -0.0, 16.629079], [5.647056, 0.0, 22.255533], [16.860856, -0.0, 27.843191], [12.886623, 1.55, 16.670754], [11.631722, 1.55, 22.286855], [10.300989, 1.55, 27.878499], [16.453974, 0.0, 19.058774], [15.181095, -0.0, 24.693529], [10.021908, 1.55, 18.823575], [8.749577, 1.55, 24.462424], [13.177478, -0.0, 15.333061], [11.913414, 0.0, 20.937673], [10.659575, 0.0, 26.548745], [7.150085, 1.55, 15.510327], [5.900563, 1.55, 21.136233], [17.149974, 1.55, 26.749541], [7.299285, 0.0, 18.370548], [6.034017, 0.0, 24.003089], [13.385676, 1.55, 18.322805], [12.117693, 1.55, 23.948346], [9.862751, -0.0, 15.960233], [8.605752, 0.0, 21.603126], [7.358028, 0.0, 27.262589], [3.767941, 1.55, 16.019069], [15.005703, 1.55, 21.677479], [13.760604, 1.55, 27.344515]]}}, "run_times": ["r²SCAN relaxation of a strained layer in the DFT code, 2 runs (20 atoms): 30 to 44 s each on 16 vCPUs (AMD EPYC, Intel Xeon).", "r²SCAN bands and permittivity of a strained layer in the DFT code, 2 runs (20 atoms): 67 to 85 s each on 16 vCPUs (AMD EPYC).", "r²SCAN, HSE06, dielectric-dependent hybrid and spin–orbit levels of a strained layer in the DFT code, 2 runs (20 atoms): 80 to 93 s each on 16 vCPUs (AMD EPYC, Intel Xeon).", "r²SCAN relaxation of the superlattice (100 atoms): 197 s on 16 vCPUs (Intel Xeon)."]}